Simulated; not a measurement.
{"formula": "SrTiRh", "space_group": "P4/nmm", "property": "electric field gradients and quadrupole couplings", "method": {"name": "r²SCAN", "program": "dft", "known_error": "In our tests on 74 crystals, 83 quadrupole couplings of various elements lay typically 10% from the measured ones, and within 25% four times in five, though small ones can be far off."}, "notes": ["The gradients are for atoms at rest. Vzz is the tensor's principal value of largest size. A coupling is the size of eQVzz/h, for the isotope's tabulated quadrupole moment Q (Stone, IAEA, INDC(NDS)-0833, 2021)."], "caution": "Some of these results are doubtful; see the notes after them.", "values": {"sites": {"Sr": {"Vzz_1e21_V_per_m2": 1.12, "asymmetry": 0.0, "isotope": "87Sr", "quadrupole_coupling_size_MHz": 8.29, "highest_NQR_line_MHz": 1.38}, "Ti": {"Vzz_1e21_V_per_m2": 2.78, "asymmetry": 0.0, "Vzz_axis": "along c", "isotope": "49Ti", "quadrupole_coupling_size_MHz": 16.6, "highest_NQR_line_MHz": 3.56}, "Rh": {"Vzz_1e21_V_per_m2": -5.39, "asymmetry": 0.0}}}, "structure": {"origin_choice": 2, "cell": {"a": 4.265, "c": 8.713}, "sites": [["Sr", "2c", 0.25, 0.25, 0.3236], ["Ti", "2a", 0.75, 0.25, 0], ["Rh", "2c", 0.25, 0.25, 0.8482]], "relaxed_in": "r²SCAN", "starting_structure": "a calculated one from the Alexandria database"}, "ground_state": {"method": "r²SCAN", "program": "dft", "energy_above_hull_meV_per_atom": 88, "magnetic_order": "none"}, "notes_on_the_results": {"notes": ["At Sr and Rh, a coarser mesh of k-points may change the gradient by up to a quarter, or by 0.04 × 10²¹ V/m² where it is small."]}, "run_times": {"this_property": ["r²SCAN single point with electric field gradients (6 atoms, 2,560 k-points): 9 s on 16 vCPUs (AMD EPYC).", "r²SCAN single point with electric field gradients (6 atoms, 1,210 k-points): 19 s on 4 vCPUs (AMD EPYC).", "Together these used 3.7 vCPU-minutes."]}}